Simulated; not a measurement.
{"formula": "La(CN2)Br", "space_group": "P2_1/m", "property": "electric field gradients and quadrupole couplings", "method": {"name": "r²SCAN", "program": "dft", "known_error": "In our tests on 74 crystals, 83 quadrupole couplings of various elements lay typically 10% from the measured ones, and within 25% four times in five, though small ones can be far off."}, "notes": ["The gradients are for atoms at rest. Vzz is the tensor's principal value of largest size. A coupling is the size of eQVzz/h, for the isotope's tabulated quadrupole moment Q (Stone, IAEA, INDC(NDS)-0833, 2021). A site's number counts its element's sites in the structure's order.", "The remaining notes are on the crystal's structure and ground state.", "The gap in r²SCAN is typically 20 to 30% too narrow, by our tests."], "values": {"sites": {"La": {"Vzz_1e21_V_per_m2": -10.0, "asymmetry": 0.23, "isotope": "139La", "quadrupole_coupling_size_MHz": 49.9, "highest_NQR_line_MHz": 10.6}, "C": {"Vzz_1e21_V_per_m2": -4.06, "asymmetry": 0.19}, "N1": {"Vzz_1e21_V_per_m2": 1.73, "asymmetry": 0.34, "isotope": "14N", "quadrupole_coupling_size_MHz": 0.854, "highest_NQR_line_MHz": 0.713}, "N2": {"Vzz_1e21_V_per_m2": 0.63, "asymmetry": 0.76, "isotope": "14N", "quadrupole_coupling_size_MHz": 0.309, "highest_NQR_line_MHz": 0.291}, "Br": {"Vzz_1e21_V_per_m2": 7.82, "asymmetry": 0.73, "Vzz_axis": "at 40° to its shortest bond (to C)", "isotope": "79Br", "quadrupole_coupling_size_MHz": 58.4, "highest_NQR_line_MHz": 31.7}}}, "structure": {"cell": {"a": 5.396, "b": 4.088, "c": 7.839, "beta": 99.84}, "sites": [["La", "2e", 0.177, 0.25, 0.2246], ["C", "2e", 0.3482, 0.25, 0.8634], ["N", "2e", 0.1255, 0.25, 0.8844], ["N", "2e", 0.5678, 0.25, 0.8471], ["Br", "2e", 0.7407, 0.25, 0.4527]], "relaxed_in": "r²SCAN", "starting_structure": "a calculated one, made by putting other elements into a structure from the Materials Project or the Crystallography Open Database and relaxing it with the learned potential PET-OMat"}, "ground_state": {"method": "r²SCAN", "program": "dft", "energy_above_hull_meV_per_atom": 0, "magnetic_order": "none"}, "notes_on_the_results": {"notes": ["By Löwdin's projections, Br's p orbital along the axis of Vzz holds 1.76 electrons, and the two across it 1.82 each on average. These counts move charge from anions to cations, so they compare only between sites with like neighbours, and to about 0.03 electron. In our tests an imbalance of under 0.2 electron followed the gradient poorly."]}, "run_times": {"this_property": ["r²SCAN single point with electric field gradients (10 atoms, 240 k-points): 19 s on 4 vCPUs (Intel Xeon).", "r²SCAN single point (10 atoms, 240 k-points): 29 s on 4 vCPUs (Intel Xeon).", "Together these used 3.2 vCPU-minutes."]}}